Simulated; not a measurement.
{"formula": "NaB3H8", "space_group": "Pmn2_1", "property": "band gap under pressure", "method": {"name": "r²SCAN+rVV10, from cells of slightly less and more volume with the shape and atoms relaxed, at 0 K", "program": "dft", "known_error": "In our tests of r²SCAN on nine mostly stiff crystals without moments, the gap's dE/d ln V was on average 1.0 eV from the measured one and its dE/dP 7 meV per GPa, though a soft crystal's error per GPa can be many times that."}, "notes": ["The remaining notes are on the crystal's structure and ground state.", "The gap in r²SCAN+rVV10 is typically 20 to 30% too narrow, by our tests."], "caution": "Some of these results are doubtful; see the notes after them.", "structure": {"cell": {"a": 7.587, "b": 5.768, "c": 4.394}, "sites": [["Na", "2a", 0, 0.0698, 0], ["B", "2a", 0, 0.496, 0.3828], ["B", "4b", 0.117, 0.7478, 0.5036], ["H", "2a", 0, 0.3206, 0.5338], ["H", "2a", 0, 0.4669, 0.1116], ["H", "4b", 0.1747, 0.7689, 0.7575], ["H", "4b", 0.1806, 0.5525, 0.4315], ["H", "4b", 0.1845, 0.8719, 0.3156]], "relaxed_in": "r²SCAN+rVV10", "starting_structure": "a measured one from the Crystallography Open Database"}, "values": {"gap_slope_with_pressure_meV_per_GPa": -37.2, "gap_slope_with_log_volume_eV": 0.69, "least_direct_gap_slope_with_log_volume_eV": 0.89, "hydrostatic_bulk_modulus_GPa": 18.4}, "ground_state": {"method": "r²SCAN+rVV10", "program": "dft", "energy_above_hull_meV_per_atom": 56, "band_gap_eV": 6.12, "magnetic_order": "none"}, "notes_on_the_results": {"notes": ["With 2% less and more volume (steps of 0.02 in ln V), and the shape and atoms relaxed, the pressure changes by +0.39 and −0.35 GPa, which is a bulk modulus of 18.4 GPa. Each 1% of volume changes a by 0.38%, b by 0.13% and c by 0.49%.", "The r²SCAN+rVV10 gap changes by −15 meV when squeezed and by +12 meV when stretched, so dE/d ln V is 0.69 eV and dE/dP is −37.2 meV per GPa.", "The least direct gap changes by −18 meV when squeezed and by +18 meV when stretched, so its dE/d ln V is 0.89 eV and its dE/dP is −48.4 meV per GPa.", "A slope of under 1 eV in the volume is within the method's error, so even its sign is unsure.", "The remaining notes are on the crystal's structure and ground state.", "Its volume ends 8% smaller than in the measured structure from which it began, which is beyond the usual error."]}, "run_times": {"this_property": ["r²SCAN+rVV10 relaxation in a fixed cell, 8 runs (24 atoms, 200 k-points): from 8 s (1 step) to 24 s (6 steps) on 16 vCPUs (AMD EPYC), summing to 1.8 min.", "r²SCAN+rVV10 single point with band energies, 3 runs (24 atoms, 48 k-points): from 7 s to 8 s (both of those: bands at 43 k-points) on 16 vCPUs (AMD EPYC), summing to 22 s.", "Together these used 35 vCPU-minutes."]}}